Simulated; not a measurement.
{"formula": "BaAu2", "space_group": "P6/mmm", "property": "surface energy and work function", "of": {"face": "(1 0 -1 1)", "termination": "Au, with Ba at 0.49 Å beneath it as cut"}, "method": {"name": "r²SCAN on a slab", "program": "dft", "known_error": "In our r²SCAN tests, work functions were 0.2 eV too low on average and up to 0.7 (37 faces of 16 crystals), and five elements' mean surface energies within 21% of measurement; compounds' are untested."}, "notes": ["The surface stress is rough: in our test on one face of a metal, it went from 0.8 to 1.9 N/m with the mesh and the thickness.", "The cut breaks 20.9 Ba–Au (3.49 Å) and 3.5 Au–Au (2.79 Å) bonds per nm², for the two new faces together.", "The slab is bare and stoichiometric. A learned potential (PET-OMat) chose its cut and starting positions, from which r²SCAN relaxed it. A reconstruction may have been missed, and no other thickness was tried.", "The values leave out spin–orbit coupling."], "structure": {"cell": {"a": 4.841, "c": 4.196}, "sites": [["Ba", "1a", 0, 0, 0], ["Au", "2d", "1/3", "2/3", 0.5]], "relaxed_in": "r²SCAN", "starting_structure": "a measured one from the Crystallography Open Database", "slab": {"atoms": 15, "thickness_A": 14.8, "surface_cell": {"a": 4.84, "b": 6.41, "gamma": 67.8}}}, "values": {"surface_energy_J_per_m2": 0.52, "work_function_eV": 2.83, "tensile_surface_stress_averaged_over_directions_N_per_m": 0.4, "outer_atoms_move_out_from_slab_middle_A": {"Au": -0.24}}, "ground_state": {"method": "r²SCAN", "program": "dft", "energy_above_hull_meV_per_atom": 0, "magnetic_order": "none"}, "run_times": {"this_property": ["The learned potential PET-OMat, first guess at the structure, which DFT may not use (3 atoms): 7 s on 4 vCPUs (AMD EPYC).", "The learned potential PET-OMat, screening and relaxations of candidate slabs, 3 runs (at most 112 atoms): from 17 s (1 face) to 75 s (12 faces) on 16 vCPUs, summing to 1.8 min.", "r²SCAN relaxation in a fixed cell (15 atoms, 64 k-points, cell with vacuum, 3 steps): 94 s on 4 vCPUs (Intel Xeon Platinum 8488C).", "r²SCAN relaxation in a fixed cell, 3 runs (cell with vacuum, 4 steps): from 15 s (12 atoms, 72 k-points) to 40 s (24 atoms, 40 k-points) on 16 vCPUs (AMD EPYC), summing to 87 s.", "r²SCAN single point, 3 runs: from 42 s (3 atoms, 2,496 k-points) to 79 s (3 atoms, 3,168 k-points) on 4 vCPUs, summing to 2.9 min.", "r²SCAN single point, 4 runs: from 11 s (6 atoms, 1,344 k-points) to 50 s (24 atoms, 84 k-points, cell with vacuum) on 16 vCPUs (AMD EPYC), summing to 2.0 min.", "Together these used 1.7 vCPU-hours.", "These runs were for 4 cuts of its faces together."]}}